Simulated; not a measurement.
{"material": "amorphous Fe₇₇B₁₆Si₇", "nominal_atomic_percent": {"B": 16.0, "Fe": 77.0, "Si": 7.0}, "how_its_cells_were_made": "The learned potential PET-OMat-S 1.0 cooled 4 melts of about 100 atoms (starting temperature 2400 to 2600 K) at 66 to 71 K/ps, with its pressure corrected to DFT's, to 45% of their starting temperature, and then to 300 K in a few ps. VASP, in r²SCAN at one k-point, with collinear spin from a ferromagnetic start, then relaxed each glass's atoms and volume at 0 K. So fast a quench leaves more disorder than a real glass has, and the composition may really crystallise or unmix.", "cell": "Number 3 of 4. One cell's values scatter about the glass's.", "atoms_in_the_cell": {"B": 16, "Fe": 77, "Si": 7}, "structure": {"method": "A learned potential's quench, relaxed in r²SCAN by VASP.", "cubic_cell_side_angstrom": 10.274, "positions_angstrom": {"B": [[2.65, 7.11, 8.68], [8.37, 6.04, 2.46], [8.91, 4.05, 5.3], [4.42, 1.84, 7.36], [4.38, 9.89, 3.89], [0.97, 3.27, 8.17], [5.84, 9.2, 1.3], [9.3, 1.16, 7.04], [3.09, 1.77, 6.12], [0.12, 9.94, 9.49], [0.26, 2.47, 2.17], [10.21, 6.6, 5.72], [0.35, 5.21, 0.38], [3.45, 4.49, 2.72], [5.24, 7.64, 0.56], [7.2, 7.54, 5.57]], "Fe": [[5.54, 5.6, 6.88], [4.33, 9.53, 10.17], [5.28, 7.91, 6.26], [4.95, 1.58, 9.38], [0.54, 4.67, 6.44], [8.23, 9.98, 8.09], [6.83, 3.87, 5.69], [7.22, 7.43, 7.8], [6.53, 1.67, 6.86], [7.45, 4.78, 8.2], [4.87, 0.76, 2.02], [2.45, 5.04, 0.86], [6.65, 0.59, 0.24], [8.26, 5.81, 6.05], [1.06, 1.22, 3.74], [4.33, 5.74, 4.49], [0.2, 6.68, 2.06], [0.03, 1.57, 8.86], [8.57, 6.15, 0.12], [0.92, 2.01, 6.37], [1.79, 5.98, 4.9], [9.36, 4.01, 9.45], [8.78, 2.34, 0.83], [2.95, 3.09, 9.29], [6.95, 4.71, 1.62], [9.42, 8.24, 9.08], [6.98, 8.48, 9.98], [2.79, 0.82, 8.09], [2.51, 2.61, 2.22], [2.86, 3.73, 7.04], [3.27, 7.25, 0.37], [1.1, 7.37, 7.29], [4.33, 8.36, 2.38], [8.48, 1.98, 5.31], [3.25, 6.28, 6.83], [8.52, 7.8, 3.88], [4.65, 0.15, 5.91], [9.12, 3.26, 7.2], [6.75, 7.3, 1.96], [0.53, 9.8, 7.37], [4.55, 3.39, 0.94], [6.74, 5.95, 4.03], [7.85, 1.9, 8.79], [9.54, 4.35, 1.85], [4.78, 7.55, 8.66], [8.88, 0.01, 0.4], [5.24, 3.58, 3.36], [3.14, 8.82, 7.28], [4.74, 2.94, 5.66], [1.93, 9.13, 9.33], [3.63, 1.49, 4.07], [5.33, 3.59, 8.12], [6.24, 1.25, 4.26], [1.47, 5.17, 8.73], [2.1, 10.27, 5.54], [10.08, 9.44, 2.79], [7.9, 3.69, 3.51], [5.69, 9.82, 8.05], [7.24, 9.66, 5.88], [0.15, 3.27, 4.22], [8.93, 1.37, 3.01], [9.65, 5.59, 4.07], [3.87, 5.28, 9.13], [0.82, 8.29, 4.77], [6.1, 5.89, 9.9], [7.47, 9.79, 2.48], [2.64, 10.05, 2.72], [3.36, 8.18, 4.81], [4.82, 5.84, 1.92], [0.74, 0.72, 1.1], [2.6, 6.78, 2.79], [0.91, 7.03, 10.01], [9.09, 8.15, 6.44], [2.58, 3.57, 4.66], [9.66, 10.23, 5.17], [0.98, 3.13, 0.28], [6.02, 8.65, 4.09]], "Si": [[8.84, 8.15, 1.29], [3.0, 1.14, 0.43], [6.75, 2.18, 2.06], [1.35, 4.72, 2.9], [9.47, 6.11, 8.08], [1.53, 8.57, 1.4], [6.68, 3.38, 10.04]]}}, "density": {"method": "The volume that VASP's r²SCAN gave after the learned potential's quench.", "known_error": "Against 31 measured amorphous metals it was 3% high on average, and its root-mean-square error in a change was 9%.", "g_per_cm3": 7.15}}